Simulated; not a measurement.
{"formula": "Sr2Ag2TeSeF2", "space_group": "P4mm", "property": "spin–orbit splittings at the band edges", "method": {"name": "r²SCAN with spin–orbit coupling", "program": "dft", "known_error": "In our tests on 11 semiconductors with no atom heavier than tellurium, r²SCAN's split-off energies were typically 5% under the measured ones (in Carrier and Wei, arXiv:cond-mat/0403409), while its gaps are usually too narrow, and its spin splittings have had only one test against measurement (Sakano et al., arXiv:1205.3005)."}, "notes": ["The bands, and so the gap, were made self-consistent with spin–orbit coupling, with no atom moved.", "The remaining notes are on the crystal's structure and ground state.", "r²SCAN puts Cu's and Ag's filled d levels too high, so such a compound's gap is typically 0.6 to 1.1 eV too narrow, and can close.", "With spin–orbit coupling a gap in r²SCAN is usually too narrow, so it needn't be nearer the real one than the gap without."], "values": {"r²SCAN_gap_without_the_coupling_eV": 1.51, "r²SCAN_gap_with_the_coupling_eV": 1.35, "valence_top_at": "Γ", "conduction_bottom_at": "Γ", "valence_spin_splitting_meV": 0, "valence_spin_splitting_coefficient_α_eV_Å": 0.08, "conduction_spin_splitting_meV": 0, "conduction_spin_splitting_coefficient_α_eV_Å": 0.07}, "structure": {"cell": {"a": 4.245, "c": 9.521}, "sites": [["Ag", "2c", 0.5, 0, 0], ["Sr", "1a", 0, 0, 0.3356], ["Sr", "1b", 0.5, 0.5, 0.6172], ["Te", "1a", 0, 0, 0.794], ["Se", "1b", 0.5, 0.5, 0.1902], ["F", "2c", 0.5, 0, 0.4791]], "relaxed_in": "r²SCAN", "starting_structure": "a calculated one from the Open Quantum Materials Database"}, "ground_state": {"method": "r²SCAN", "program": "dft", "energy_above_hull_meV_per_atom": 17, "magnetic_order": "none"}, "notes_on_the_results": {"notes": ["Without the coupling, neither edge is a threefold level that lies clear of the other bands, so no split-off energy is given.", "Spins at the valence edge: the band's two branches lie within 1 meV of each other. Near Γ they part by 2αk, with a linear coefficient α of 0.08 eV Å across [0 0 1] and next to nothing along it. The two branches carry next to no spin.", "Spins at the conduction edge: the band's two branches lie within 1 meV of each other. Near Γ they part by 2αk, with a linear coefficient α of 0.07 eV Å across [0 0 1] and next to nothing along it. The spins circle round the point at right angles to k, in Rashba's pattern. Their component along any one axis makes up at most 50% of their squared length, with each direction of k weighted by its splitting squared. Rashba's pattern makes up 100% of the spins' squared length, with the same weights."]}, "run_times": {"this_property": ["r²SCAN+SOC single point with band energies (8 atoms, 64 k-points, with a search for the band edges over many further k-points): 32 s on 16 vCPUs (AMD EPYC)."]}}